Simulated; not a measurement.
{"formula": "NaBa2LaS4", "space_group": "P2/m", "property": "band gap", "method": {"name": "HSE06, without phonons or spin–orbit coupling, but for the values that name the coupling", "program": "dft", "known_error": "In our tests on 150 semiconductors to which it gave 1 to 4 eV, HSE06 missed the measured gap by 0.3 eV on average, and was up to about 1 eV too narrow in ionic ones."}, "notes": ["HSE06's band edges were sought on its k-mesh, at points where the ground state's bands lie at or near their edges, and where its own levels pointed to a narrower gap. So a place that symmetry doesn't fix is usually taken from those bands, and is only rough.", "Coordinates of k are in the reciprocal axes of the conventional cell."], "structure": {"cell": {"a": 7.427, "b": 4.364, "c": 7.501, "beta": 108.83}, "sites": [["Na", "1a", 0, 0, 0], ["Ba", "1f", 0, 0.5, 0.5], ["Ba", "1g", 0.5, 0, 0.5], ["La", "1e", 0.5, 0.5, 0], ["S", "2m", 0.2631, 0, 0.774], ["S", "2n", 0.2572, 0.5, 0.233]], "relaxed_in": "r²SCAN+rVV10", "starting_structure": "a calculated one from the Alexandria database"}, "values": {"band_gap_eV": 2.43, "gap_type": "indirect, but nearly direct", "valence_top_at": "near k = (0, 0.14, 0)", "conduction_bottom_at": "Γ", "least_direct_gap_eV": 2.46, "least_direct_gap_at": "Γ", "band_gap_with_spin_orbit_eV": 2.41}, "ground_state": {"method": "r²SCAN+rVV10", "program": "dft", "energy_above_hull_meV_per_atom": 51, "band_gap_eV": 1.89, "magnetic_order": "none"}, "notes_on_the_results": {"notes": ["At their nearest, the two edges' k-points lie 0.21 Å⁻¹ apart.", "The gap with spin–orbit coupling is HSE06's, less the 0.02 eV that the coupling takes from the gap in r²SCAN on this structure."]}, "run_times": {"this_property": ["HSE06 single point with band energies (8 atoms, 48 k-points, bands at 8 k-points): 24 s on 16 vCPUs (Intel Xeon).", "r²SCAN single point, 2 runs (8 atoms): 9 s (48 k-points) and 15 s (168 k-points) on 4 vCPUs (Intel Xeon).", "r²SCAN single point with band energies, 2 runs (8 atoms, 48 k-points): 13 s (bands at 46 k-points) and 18 s (bands at 109 k-points) on 4 vCPUs (Intel Xeon).", "r²SCAN+SOC single point with band energies (8 atoms, 48 k-points, with a search for the band edges over many further k-points): 5 s on 16 vCPUs (AMD EPYC).", "Together these used 11 vCPU-minutes.", "Of these, the runs added for a study of the band edges with spin–orbit coupling (methods run: r²SCAN, r²SCAN+SOC) used 5.0 vCPU-minutes.", "A calculation may also rest on runs that weren't added for it."]}}